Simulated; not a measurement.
{"formula": "Fr2AmBr4", "space_group": "I4/mmm", "property": "effective masses", "method": {"name": "r²SCAN+rVV10 without spin–orbit coupling or phonons, as the bare bands' conductivity masses, averaged over each edge's carriers at 300 K", "program": "The DFT code and BoltzTraP2 26.3.1"}, "notes": ["A carrier's mass is the harmonic mean over directions.", "The distance to the next band is the least at one k-point, among the states within 0.1 eV of the edge.", "A density-of-states mass is that of one band with both spins which would hold as many carriers.", "Spin–orbit coupling splits a degenerate valence top, and can make the holes' density-of-states mass lighter.", "The moments are held in their order, which a real crystal may have lost at 300 K. Another order, even of nearly the same energy, can halve or double a heavy mass.", "Values are capped at 50 mₑ. A heavier mass is only rough, and the interpolation's noise can make it far too light.", "In reality an actinide's 5f bands are much changed by spin–orbit coupling and by correlation, which are left out, so the figures for any edge that is made of them are only a rough guide.", "The remaining notes are on the crystal's structure and ground state.", "Nearly all the compounds of Am and Fr from which the hull is built are copies of like elements' compounds, so a missing competing phase is likelier than usual.", "A partly filled 5f shell has several states in r²SCAN, and a calculation can end in one that is up to 0.1 eV per atom above the lowest, with another gap and another ranking of the magnetic orders. In our tests against measurement, r²SCAN bound trivalent americium too weakly, by about 0.8 eV for each Am atom, and tetravalent by 0.4. So it can make americium divalent where it really isn't.", "The ground state's moments on americium are the spins alone, without the orbital moments that spin–orbit coupling brings. In trivalent americium, the usual kind, the orbital moment cancels the spin, so americium may really have no moment.", "r²SCAN puts the filled 5f levels of americium too high and the empty ones too low, so the real gap may be much wider than r²SCAN's, as it was by 1.5 to 2 eV in our tests of three dioxides.", "The ground state's two gaps alone don't show whether spin–orbit coupling has inverted the bands.", "With spin–orbit coupling a gap in r²SCAN+rVV10 is usually too narrow, unless the bands are inverted, so it needn't be nearer the real one than the gap without.", "r²SCAN+rVV10 can choose the wrong magnetic order, or give one to a crystal that really has none."], "caution": "Some of these results are doubtful; see the notes after them.", "values": {"electron_mass_mₑ": 0.32, "electron_masses_by_direction_mₑ": {"in the ab plane": 0.32, "along c": 0.34}, "electron_density_of_states_mass_mₑ": 0.2, "effective_density_of_conduction_states_at_300_K_per_cm3": 2.3e+18, "conduction_bottom_at": "Γ", "distance_to_the_next_conduction_band_of_its_spin_eV": 0.13, "distance_to_the_conduction_bottom_of_the_other_spin_eV": 0.11, "hole_mass_mₑ": 3.3, "hole_masses_by_direction_mₑ": {"in the ab plane": 2.2, "along c": "over 50"}, "hole_density_of_states_mass_mₑ": 4.1, "effective_density_of_valence_states_at_300_K_per_cm3": 2.1e+20, "valence_top_at": "Γ", "distance_to_the_next_valence_band_of_its_spin_eV": 0.0, "distance_to_the_valence_top_of_the_other_spin_eV": "over 3"}, "structure": {"cell": {"a": 5.836, "c": 18.296}, "sites": [["Fr", "4e", 0, 0, 0.3599], ["Am", "2a", 0, 0, 0], ["Br", "4c", 0, 0.5, 0], ["Br", "4e", 0, 0, 0.1632]], "relaxed_in": "r²SCAN+rVV10", "starting_structure": "a guess, made by putting other elements into another crystal's structure, with its cell estimated from like compounds, by learned potentials and a fit to DFT's volumes"}, "ground_state": {"method": "r²SCAN+rVV10", "program": "dft", "energy_above_hull_meV_per_atom": 36, "magnetic_order": "ferromagnetic", "kind_of_order_is_decided_in_this_method": false}, "notes_on_the_results": {"notes": ["Spin–orbit coupling, which is left out, takes much of r²SCAN+rVV10's gap, so the real masses may be far from these, and even several times lighter.", "Holes, whose edge lies at Γ: 2.19 mₑ in the ab plane and 200 along c, with a harmonic mean of 3.27. Their density-of-states mass, that of one band with both spins which would hold as many carriers as all their valleys do, is 4.10 mₑ. Two bands of one spin meet at the edge, to within 5 meV. The other spin's edge lies about 3.80 eV lower.", "The gap of these bands, 0.70 eV, is well under HSE06's, 1.85, so their edges may be other states than the real ones, or have other shapes.", "The remaining notes are on the crystal's structure and ground state.", "The magnetic order is undecided, since the lowest states are too close to rank with confidence."], "on_the_method": {"known_error": "We have no test on magnets or on bands as narrow as its holes', whose masses depend strongly on the functional, and whose real carriers often hop as small polarons."}}, "run_times": {"this_property": ["r²SCAN+rVV10 single point with band energies, 6 runs (7 atoms, 200 k-points, spin-polarised): from 21 s (bands at 35 k-points) to 1.7 min (bands at 320 k-points) on 16 vCPUs, summing to 5.5 min.", "BoltzTraP2, band interpolation and Boltzmann transport (7 atoms, 10 bands, 211 irreducible k-points): 12 s on 4 vCPUs (AMD EPYC).", "Together these used 89 vCPU-minutes."]}}